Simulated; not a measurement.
{"formula": "BaMg2P2", "space_group": "P-3m1", "property": "point defect", "of": {"defect": "La on Ba's site"}, "method": {"name": "HSE06 supercell at one k-point, with the atoms held where r²SCAN+rVV10 left them after a search in PBEsol, and corrected for its size", "program": "VASP 6.6.1, with our DFT code for the band gap and the permittivities, and pydefect 0.10.1 for the correction", "known_error": "Twenty donors' levels were 0.13 eV from measured ones on average, but the eight deeper than 0.1 eV were 0.3 off and the worst 1.2."}, "notes": ["Charges from +1 to −3 were calculated, in a supercell of 50 atoms whose images lie 10.7 Å apart. There, at one mean-value k-point, away from Γ, VASP relaxed 20 defect structures with PBEsol, and then, with r²SCAN+rVV10, the best at each charge that the defect held. A relaxation stops, often at its first step in the second functional, once it is predicted to gain under 4 meV more in the first or 8 meV in the second, and that gain is counted. One that runs out of steps may have up to 50 meV left. The size correction (after Kumagai and Oba) uses a static permittivity of 13.3 to 15.6 by axis.", "Only the nearest neighbours are listed, so longer bonds may be left out.", "A shallow level's depth isn't the hybrid's own, since the model takes its mass and permittivity from the study in r²SCAN.", "The remaining notes are on the crystal's structure and ground state.", "The gap in r²SCAN+rVV10 is typically 20 to 30% too narrow, by our tests."], "caution": "Some of these results are doubtful; see the notes after them.", "structure": {"cell": {"a": 4.354, "c": 7.581}, "sites": [["Ba", "1a", 0, 0, 0], ["Mg", "2d", "1/3", "2/3", 0.3772], ["P", "2d", "1/3", "2/3", 0.7231]], "relaxed_in": "r²SCAN+rVV10", "starting_structure": "a calculated one from the Materials Project"}, "values": {"host_band_gap_eV": 1.79, "stable_charges": [1, 0], "transition_levels": [{"charges": "+1/0", "above_valence_band_eV": 1.76, "below_conduction_band_eV": 0.03, "kind": "shallow donor"}]}, "ground_state": {"method": "r²SCAN+rVV10", "program": "our DFT code", "energy_above_hull_meV_per_atom": 0, "magnetic_order": "none"}, "notes_on_the_results": {"notes": ["VASP then ran HSE06 on two of the defect's structures and on the perfect cell, with the atoms held. Those are the states that were stable in r²SCAN or might become so, with any other spin that lay lowest in PBEsol but that neither of the two could hold, and the hybrid hasn't tested any other charge. The valence-band top is the perfect cell's highest level, moved by r²SCAN's step from its k-point to the true top, and the gap of 1.8 eV is HSE06's by our DFT code.", "As the Fermi level rises through the gap, the defect's charge goes from +1 to 0. (+1/0) is shallow: no deeper state of its electron was found, and a hydrogen-like model with a calculated band mass of 0.41 free-electron masses binds it by roughly 0.028 eV. No negative state was found to be stable in the gap.", "Counting from the valence-band top, the study from r²SCAN+rVV10's energies, in the same gap, has (+1/0) shallow, about 0.028 eV from the conduction-band bottom by a hydrogen-like model.", "At a charge of +1, it has 6 P at 3.12 to 3.19 Å and 6 Mg at 3.80 Å, where Ba had 6 P at 3.27 Å and 6 Mg at 3.81 Å.", "Where La has a partly filled d or f shell, its levels are less sure, since its structures and spins come from semilocal functionals, and a hybrid too can misplace such a shell. At a charge of −1 the extra electrons spread widely from each of the search's usual starting structures that settled in PBEsol, whose conduction band lies too low. A DX centre isn't ruled out."]}, "run_times": {"this_property": ["Our DFT code, r²SCAN single point, 2 runs (5 atoms): 5 s (81 k-points) and 7 s (375 k-points) on 4 vCPUs (AMD EPYC).", "Our DFT code, r²SCAN single point with band energies, 4 runs (5 atoms): from 4 s (81 k-points, bands at 12 k-points) to 7 s (81 k-points, bands at 68 k-points) on 4 vCPUs (AMD EPYC), summing to 23 s.", "Our DFT code, HSE06 single point (5 atoms, 144 k-points): 18 s on 16 vCPUs (AMD EPYC).", "Our DFT code, r²SCAN DFPT Γ-point phonons, permittivity and Born charges with their ground state (5 atoms, 144 k-points, further k-points of its own for the field's response): 20 s on 16 vCPUs (AMD EPYC).", "pydefect, finite-size charge corrections, 23 runs: 2 to 3 s each on 4 vCPUs, summing to 53 s.", "Its runs, timed or not, include those on the perfect crystal, and the semilocal search for the defect's structures."]}}